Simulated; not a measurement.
{"formula": "CsTe2O6", "space_group": "Fd-3m", "property": "plasma frequency and Fermi velocity", "method": {"name": "r²SCAN", "program": "The DFT code and BoltzTraP2 26.3.1", "known_error": "In our tests on 28 metals, its plasma frequencies missed the measured ones by 13% in the median and were mostly too high, most of all in the magnets Fe and FeSn, at 1.7 and 2.6 times the measured."}, "notes": ["BoltzTraP2 interpolated the bands from 195 irreducible k-points. The sums over the Fermi surface are at 300 K, without spin–orbit coupling. The plasma frequency is Drude's, unscreened. All electrons are taken to have one mean free path λ, which isn't calculated. Correlations that make electrons heavier are left out.", "The remaining notes are on the crystal's structure and ground state.", "A measured crystal that otherwise matches it is reported with a distortion to a lower symmetry, which the calculated one lacks.", "A real form can lie above another if it is made at high pressure or temperature. DFT can also misrank two forms, as r²SCAN puts rutile above anatase, and hcp Co above bcc."], "caution": "Some of these results are doubtful; see the notes after them.", "values": {"plasma_frequency_eV": 1.45, "rms_fermi_velocity_1e5_m_per_s": 6.24, "resistivity_times_mean_free_path_1e-16_ohm_m2": 155}, "structure": {"origin_choice": 2, "cell": {"a": 10.445}, "sites": [["Cs", "8a", 0.125, 0.125, 0.125], ["Te", "16d", 0.5, 0.5, 0.5], ["O", "48f", 0.4332, 0.125, 0.125]], "relaxed_in": "r²SCAN", "starting_structure": "a calculated one from the Materials Project"}, "ground_state": {"method": "r²SCAN", "program": "dft", "energy_above_hull_meV_per_atom": 9, "magnetic_order": "none"}, "notes_on_the_results": {"notes": ["On their own k-mesh, these sums have 0.033 states per eV and atom at the Fermi level.", "In this method it has few carriers, whose number rests on a slight overlap of the bands, so these figures are only rough.", "The remaining notes are on the crystal's structure and ground state.", "The crystal lies 9 meV per atom above another structure of this formula, a measured one (COD 4326104) in space group R-3m.", "The ground state's bands, in r²SCAN, touch or overlap only slightly, and that functional can close a real gap."]}, "run_times": {"this_property": ["r²SCAN single point with band energies (18 atoms, 5×5×5 k-mesh, bands at 20 k-points): 10 s on 4 vCPUs (AMD EPYC).", "r²SCAN single point with band energies, 6 runs (18 atoms, 5×5×5 k-mesh): from 8 s (bands at 35 k-points) to 26 s (bands at 320 k-points) on 16 vCPUs (AMD EPYC), summing to 1.7 min.", "BoltzTraP2, band interpolation and Boltzmann transport, 4 runs (18 atoms, 2 bands): from 3 s (20 irreducible k-points) to 3 s (195 irreducible k-points) on 4 vCPUs (AMD EPYC), summing to 12 s.", "Together these used 28 vCPU-minutes."]}}